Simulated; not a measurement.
{"material": "amorphous Si₉₀B₁₀ oxide", "family": "silicate glasses and oxynitrides", "design": {"base": "Si", "second": "B", "second_percent": 10, "third": null, "third_percent": 0, "fourth": null, "fourth_percent": 0, "nitrogen": 0}, "nominal_atomic_percent": {"B": 3.39, "O": 66.1, "Si": 30.51}, "method": "One cell of this glass, which learned potentials quenched from the melt and DFT then relaxed. One cell's values scatter about the glass's. Springs kept the hot anions from pairing. So fast a quench leaves more disorder than a real glass has, and the composition may really crystallise or unmix. VASP then calculated the cells in r²SCAN+rVV10 at one k-point, without spin. A cell counts as relaxed if no force is over 0.15 eV/Å. A learned potential proposes how the ions follow a strain or a field, and directions in which it slides are pinned. That can leave one cell's modulus a fifth too high. The moduli are Voigt's averages, an upper bound. Neighbours are counted within 1.32 times the cation's usual distance to its three nearest anions, and their means are over the cations. The mean bond length averages each kind of bond's median. The formation energy is from the elements' crystals and molecules, whose runs had their own cutoff and k-meshes, with no correction. The electrons' responses are plain r²SCAN's. The spectrum is of independent electrons on a finer mesh, with the empty bands raised by HSE06's shift. Tauc's line is fitted where α is 30,000 to 200,000 per cm, and no gap is given where it ends well below the cells' lowest transitions. The index is at 633 nm, from ε∞ in a finite field, with that spectrum's dispersion.", "check_against_measurements": {"summary": "Against measurements on dense films and bulk glasses of oxides and oxynitrides, this method's mean error, and its root-mean-square error in a change, were: density 1% low and 5% (45 cases); Young's modulus 18% low and 21% (29 cases); index 1% high and 3% (34 cases); dielectric constant κ 3% low and 37% (76 cases); Tauc gap 13% low and 23% (31 cases, and 1 with no value). Over amorphous materials of all sorts, they were 1% high and 2% for 50 bond lengths, and 1% high and 13% for 53 coordination numbers. No formation energy or thermal conductivity was compared.", "properties": {"density": {"bar": "met", "least_change_taken_as_resolved": "12%"}, "Young's modulus": {"bar": "missed, with an error in a change of 21% (23% among films), against a bar of 11% and 64% for predicting no change", "least_change_taken_as_resolved": "26%"}, "refractive index": {"bar": "missed, with an error in a change of 4.1% among films, against a bar of 3.5% and 19% for predicting no change", "least_change_taken_as_resolved": "7%"}, "dielectric constant κ": {"bar": "missed, with an error in a change of 37% (45% among films), against a bar of 15% and 90% for predicting no change", "least_change_taken_as_resolved": "45%"}, "Tauc gap": {"bar": "missed, with an error in a change of 23%, against a bar of 9% and 39% for predicting no change", "least_change_taken_as_resolved": "26%"}, "mean bond length": {"bar": "missed, with an error in a change of 2.7% among films, against a bar of 2% and 22% for predicting no change", "least_change_taken_as_resolved": "4%"}, "mean coordination number": {"bar": "missed, with an error in a change of 13% (15% among films), against a bar of 10% and 69% for predicting no change", "least_change_taken_as_resolved": "17%"}}}, "atoms_in_the_cell": {"B": 4, "O": 68, "Si": 31}, "density_g_per_cm3": 2.117, "youngs_modulus_gpa": 51.406, "mean_coordination": 3.886, "mean_bond_length_angstrom": 1.599, "formation_energy_ev_per_atom": -2.904, "bulk_modulus_gpa": 35.56, "shear_modulus_gpa": 20.415, "failures": [], "structure_from_the_learned_potential": {"cubic_cell_side_angstrom": 11.626, "positions_angstrom": {"B": [[6.399, 6.821, 4.404], [8.896, 9.457, 10.265], [7.212, 8.477, 8.636], [4.925, 4.146, 7.706]], "O": [[6.983, 3.57, 11.324], [0.676, 7.444, 9.687], [7.492, 5.746, 1.124], [4.969, 8.696, 10.973], [10.847, 11.552, 5.255], [1.189, 10.427, 2.191], [5.967, 3.556, 7.031], [0.85, 9.903, 9.12], [0.626, 0.877, 0.707], [10.588, 2.036, 8.029], [9.174, 1.2, 10.042], [0.118, 9.475, 6.614], [7.701, 8.97, 9.808], [8.922, 3.631, 9.318], [5.549, 5.725, 11.072], [1.73, 7.934, 1.662], [1.64, 5.495, 8.18], [9.9, 6.127, 5.06], [9.284, 9.521, 5.678], [10.258, 11.172, 7.835], [2.961, 0.794, 2.006], [0.256, 9.256, 11.606], [10.851, 4.226, 6.56], [0.56, 1.103, 3.267], [11.349, 4.085, 4.04], [2.846, 1.602, 11.151], [8.898, 10.512, 11.165], [8.086, 5.819, 10.183], [0.479, 1.035, 9.788], [0.937, 3.297, 11.314], [5.55, 10.765, 7.866], [1.861, 11.294, 4.9], [9.244, 4.997, 2.82], [5.052, 7.082, 4.545], [10.752, 5.441, 9.461], [1.075, 0.181, 7.48], [6.15, 1.035, 6.118], [2.752, 9.955, 0.203], [5.216, 1.947, 0.953], [7.151, 3.386, 2.261], [1.449, 5.387, 1.295], [3.063, 8.862, 4.48], [3.05, 4.766, 10.89], [5.943, 7.97, 8.561], [2.647, 9.786, 6.912], [7.957, 1.85, 7.718], [0.651, 2.104, 5.609], [1.679, 4.504, 5.726], [3.431, 9.12, 9.25], [7.943, 8.488, 7.498], [6.777, 10.085, 5.668], [11.551, 6.498, 3.039], [4.378, 11.313, 10.249], [2.893, 6.799, 6.104], [7.703, 1.195, 0.624], [2.62, 6.432, 3.518], [6.805, 5.721, 3.674], [3.016, 3.336, 1.431], [11.225, 6.753, 7.273], [3.902, 6.613, 9.33], [5.429, 1.585, 8.597], [8.899, 5.648, 7.602], [3.887, 4.61, 6.995], [4.965, 4.224, 9.065], [6.882, 11.617, 10.029], [7.355, 7.636, 4.992], [10.053, 8.865, 9.836], [4.382, 10.952, 5.386]], "Si": [[2.083, 4.21, 0.425], [3.596, 1.884, 0.971], [6.401, 2.043, 7.358], [5.528, 0.09, 9.196], [8.156, 0.323, 10.94], [3.828, 9.858, 10.664], [0.587, 0.681, 4.825], [2.497, 5.386, 6.792], [0.325, 3.671, 5.489], [7.81, 8.885, 5.935], [1.242, 10.162, 7.571], [1.362, 0.407, 2.066], [0.293, 6.265, 8.668], [2.964, 10.212, 5.373], [1.197, 1.695, 11.065], [10.446, 10.418, 6.349], [4.334, 5.277, 10.11], [0.03, 8.875, 10.068], [9.172, 5.188, 9.151], [6.759, 2.51, 0.919], [11.412, 0.686, 8.345], [3.436, 7.283, 4.645], [7.653, 4.946, 2.525], [10.176, 5.714, 6.588], [4.632, 8.026, 9.486], [7.06, 5.205, 11.297], [9.145, 2.173, 8.749], [5.706, 11.111, 6.267], [1.43, 6.547, 2.414], [10.51, 5.439, 3.702], [1.478, 9.367, 1.021]]}}, "structure_relaxed_by_dft": {"cubic_cell_side_angstrom": 11.623, "positions_angstrom": {"B": [[6.38, 6.816, 4.41], [8.898, 9.451, 10.258], [7.208, 8.463, 8.637], [4.931, 4.157, 7.699]], "O": [[6.974, 3.572, 11.319], [0.687, 7.437, 9.697], [7.479, 5.742, 1.127], [4.965, 8.688, 10.974], [10.846, 11.544, 5.254], [1.192, 10.407, 2.202], [5.982, 3.564, 7.033], [0.854, 9.895, 9.12], [0.636, 0.85, 0.7], [10.597, 2.038, 8.014], [9.189, 1.205, 10.032], [0.123, 9.469, 6.613], [7.702, 8.953, 9.809], [8.914, 3.635, 9.296], [5.536, 5.731, 11.069], [1.741, 7.916, 1.636], [1.642, 5.478, 8.189], [9.906, 6.143, 5.061], [9.283, 9.51, 5.674], [10.257, 11.167, 7.83], [2.963, 0.777, 2.008], [0.252, 9.256, 11.606], [10.841, 4.229, 6.559], [0.556, 1.1, 3.258], [11.348, 4.103, 4.037], [2.849, 1.591, 11.147], [8.908, 10.511, 11.153], [8.073, 5.818, 10.179], [0.477, 1.029, 9.785], [0.934, 3.284, 11.321], [5.541, 10.77, 7.866], [1.861, 11.298, 4.9], [9.23, 5.005, 2.83], [5.033, 7.075, 4.56], [10.741, 5.446, 9.462], [1.081, 0.179, 7.479], [6.146, 1.041, 6.117], [2.747, 9.956, 0.196], [5.22, 1.939, 0.95], [7.147, 3.386, 2.261], [1.448, 5.369, 1.309], [3.053, 8.864, 4.471], [3.043, 4.754, 10.892], [5.937, 7.953, 8.563], [2.652, 9.779, 6.907], [7.965, 1.842, 7.708], [0.643, 2.108, 5.6], [1.68, 4.499, 5.736], [3.436, 9.138, 9.242], [7.934, 8.486, 7.494], [6.78, 10.086, 5.673], [11.538, 6.511, 3.024], [4.402, 11.316, 10.267], [2.869, 6.812, 6.112], [7.71, 1.199, 0.617], [2.606, 6.432, 3.524], [6.781, 5.717, 3.672], [3.017, 3.32, 1.434], [11.234, 6.756, 7.278], [3.879, 6.616, 9.332], [5.437, 1.597, 8.599], [8.896, 5.667, 7.598], [3.901, 4.631, 6.982], [4.952, 4.228, 9.061], [6.904, 11.62, 10.008], [7.339, 7.628, 4.997], [10.055, 8.856, 9.823], [4.38, 10.951, 5.384]], "Si": [[2.081, 4.197, 0.433], [3.6, 1.869, 0.974], [6.409, 2.048, 7.355], [5.537, 0.1, 9.196], [8.17, 0.327, 10.931], [3.837, 9.862, 10.667], [0.583, 0.684, 4.819], [2.499, 5.388, 6.796], [0.322, 3.676, 5.487], [7.806, 8.876, 5.93], [1.249, 10.155, 7.572], [1.363, 0.39, 2.067], [0.3, 6.259, 8.675], [2.961, 10.211, 5.367], [1.198, 1.684, 11.06], [10.443, 10.406, 6.344], [4.319, 5.278, 10.107], [0.032, 8.868, 10.067], [9.161, 5.194, 9.145], [6.761, 2.507, 0.917], [11.411, 0.683, 8.341], [3.421, 7.284, 4.651], [7.641, 4.948, 2.53], [10.177, 5.724, 6.589], [4.622, 8.023, 9.483], [7.047, 5.208, 11.294], [9.154, 2.176, 8.738], [5.705, 11.111, 6.264], [1.427, 6.544, 2.41], [10.504, 5.454, 3.699], [1.48, 9.358, 1.019]]}}, "run_times": ["melt and quench on the learned potential PET-MAD-S 1.6 (with VASP's single points, to correct its pressure), 6 runs (98 to 103 atoms): 2,833 to 8,096 s each on 4 vCPUs (AMD EPYC, Intel Xeon).", "r²SCAN+rVV10 relaxation in VASP, 6 runs (98 to 103 atoms): 263 to 503 s each on 16 vCPUs (AMD EPYC, Intel Xeon).", "r²SCAN response to a field in VASP, 4 runs (98 to 100 atoms): 1,167 to 2,490 s each on 16 vCPUs (AMD EPYC).", "r²SCAN response to a field in VASP (again, by damped steps, as the Born charges had missed their sum rule), 3 runs (100 atoms): 1,241 to 2,400 s each on 16 vCPUs (AMD EPYC, Intel Xeon).", "r²SCAN+rVV10 force constants in VASP, 4 runs (98 to 100 atoms): 507 to 675 s each on 16 vCPUs (AMD EPYC).", "r²SCAN+rVV10 elastic constants in VASP, 6 runs (98 to 103 atoms): 654 to 1,532 s each on 16 vCPUs (AMD EPYC).", "HSE06 levels in VASP, 4 runs (98 to 100 atoms): 120 to 163 s each on 16 vCPUs (AMD EPYC, Intel Xeon).", "r²SCAN optical spectrum in VASP, 4 runs (98 to 100 atoms): 346 to 605 s each on 16 vCPUs (AMD EPYC, Intel Xeon)."]}